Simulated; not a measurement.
{"formula": "TiCo4Al5", "space_group": "P4/mmm", "property": "relaxed structure and formation energy", "method": {"name": "r²SCAN", "program": "dft", "known_error": "On magnetic metals in our tests, it missed measured formation enthalpies by 0.08 eV per atom and volumes by 2% on average. Its competing phases and elements may have used any of our builds. Put on one zero, their energies agreed within 0.13 meV per atom in nine of ten, but about one magnetic run in fifty ended in another state."}, "notes": ["A learned potential took the relaxation's first steps, and DFT finished it. No distortion of lower symmetry was looked for, except any that an order of spins or orbitals brings, so the crystal may be unstable against one.", "The hull is built from a list of measured and predicted phases of these elements, in the same method. Most of those were relaxed by a learned potential and then loosely by DFT, which in a few left the potential's cell as it was.", "In our tests the cohesive energies of 22 transition metals missed by 0.4 eV per atom on average, and a compound carries its elements' errors in proportion.", "The states at the Fermi level are averaged over about 0.1 eV.", "A label such as Co1 counts that element's sites, in the structure's order.", "The formation energy is relative to ω-Ti (lower in r²SCAN than its usual form), ferromagnetic fcc Co (lower in r²SCAN than its usual form) and fcc Al.", "Our list of phases has no other structure of this formula, so none was compared.", "r²SCAN puts the magnetic metals Cr, Fe and Co too low in energy beside many of their compounds, so one that has been made can seem unstable, most of all where that element is among its competing phases. In our tests, the formation energies of CoSb, Co₂P, Zr₂Co, HfCo₂, FeGe, FeSi and Cr₃Si lay about 0.1 to 0.2 eV per atom above measured ones, but those of Pt's alloys with Cr or Fe (CrPt₃, FePt, FePt₃ and Fe₃Pt) lay about as far below."], "caution": "Some of these results are doubtful; see the notes after them.", "structure": {"cell": {"a": 2.829, "c": 15.358}, "sites": [["Ti", "1a", 0, 0, 0], ["Co", "2g", 0, 0, 0.2223], ["Co", "2g", 0, 0, 0.4077], ["Al", "1d", 0.5, 0.5, 0.5], ["Al", "2h", 0.5, 0.5, 0.1302], ["Al", "2h", 0.5, 0.5, 0.3148]], "relaxed_in": "r²SCAN", "before_relaxation": {"source": "a calculated one from the Alexandria database", "space_group": "P4/mmm", "cell": {"a": 2.833, "c": 15.6}, "sites": [["Ti", "1a", 0, 0, 0], ["Co", "2g", 0, 0, 0.2221], ["Co", "2g", 0, 0, 0.4076], ["Al", "1d", 0.5, 0.5, 0.5], ["Al", "2h", 0.5, 0.5, 0.1291], ["Al", "2h", 0.5, 0.5, 0.3141]]}}, "values": {"formation_energy_eV_per_atom": -0.509, "energy_above_hull_meV_per_atom": 24, "cohesive_energy_eV_per_atom": 4.66, "band_gap_eV": 0.0, "states_at_fermi_level_per_eV_per_atom": 0.43, "unenhanced_sommerfeld_coefficient_mJ_per_K2_per_mol_of_atoms": 1.02, "density_g_per_cm3": 5.66, "volume_Å3_per_atom": 12.29, "magnetic_order": "antiferromagnetic", "kind_of_order_is_decided_in_this_method": true, "net_moment_μB_per_formula_unit": 0.0, "dimensions_of_bonding": 3, "is_polar": false, "nearest_neighbours_Å": {"Co–Al": 2.45, "Ti–Al": 2.83}, "neighbours": {"Ti": "8 Al at 2.83 Å and 4 Ti at 2.83 Å [cuboctahedron]", "Co1": "8 Al at 2.45 Å and 5 Co (4 at 2.83 and 1 at 2.85 Å)", "Co2": "8 Al (4 at 2.45 and 4 at 2.46 Å) and 6 Co (5 at 2.83 and 1 at 2.85 Å)", "Al1": "8 Co at 2.45 Å and 6 Al (4 at 2.83 and 2 at 2.84 Å)", "Al2": "4 Co at 2.45 Å, 4 Ti at 2.83 Å and 5 Al (4 at 2.83 and 1 at 2.84 Å)", "Al3": "8 Co (4 at 2.45 and 4 at 2.46 Å) and 6 Al (4 at 2.83 and 2 at 2.84 Å)"}, "shortest_distances_of_other_pairs_Å": {"Ti–Co": 3.41}, "lowest_mixture_of_other_formulas": [{"formula": "CoAl", "space_group": "Pm-3m", "share_of_atoms": 0.667, "formation_energy_eV_per_atom": -0.537, "structure_is_from": "the Materials Project"}, {"formula": "TiAl2", "space_group": "I4_1/amd", "share_of_atoms": 0.2, "formation_energy_eV_per_atom": -0.471, "structure_is_from": "the Materials Project"}, {"formula": "Co2TiAl", "space_group": "Fm-3m", "share_of_atoms": 0.133, "formation_energy_eV_per_atom": -0.604, "structure_is_from": "the Materials Project"}], "energy_above_that_mixture_meV_per_atom": 24}, "notes_on_the_results": {"notes": ["The relaxed crystal is itself among the listed phases, one from Alexandria.", "DFT often gives a metal weak moments that the real one lacks, so this one's may not be real.", "In its magnetic order, a distortion strains the crystal by up to 0.7%, which is averaged out in the structure that is given."]}, "run_times": {"relaxation_and_ground_state": ["The learned potential PET-OMat, first guess at the structure, which DFT may not use (10 atoms): 9 s on 4 vCPUs (AMD EPYC).", "r²SCAN single point, 6 runs (10 atoms): from 9 s (392 k-points, light settings) to 51 s (392 k-points, spin-polarised, light settings) on 4 vCPUs (AMD EPYC), summing to 2.4 min.", "r²SCAN single point, 10 runs (spin-polarised): from 10 s (10 atoms, 784 k-points) to 37 s (20 atoms, 392 k-points) on 16 vCPUs (AMD EPYC), summing to 3.4 min.", "r²SCAN relaxation, 3 runs (spin-polarised): from 16 s (10 atoms, 324 k-points, 5 steps) to 34 s (20 atoms, 160 k-points, 6 steps) on 16 vCPUs (AMD EPYC), summing to 78 s.", "r²SCAN single point, 2 runs (20 atoms, 200 k-points, spin-polarised, light settings): 47 to 98 s each on 16 vCPUs (AMD EPYC).", "r²SCAN single point with band energies (20 atoms, 392 k-points, bands at 174 k-points, spin-polarised): 60 s on 16 vCPUs (AMD EPYC).", "Together these used 2.3 vCPU-hours."]}}